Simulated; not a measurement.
{"fragment": "SiH2I", "formula": "SiH2I", "covered_by": "Cl*, 10 in the cell, or 8.7 a nm²", "face": "NiSi₂(111)", "about": "Part of a network of reactions for the thermal atomic layer deposition of NiSi2 on itself. The slab was cut from the crystal at rev-vdW-DF2's lattice (a = 5.437 Å), and is 10.9 Å thick, with its lowest 50% of atoms held and Si outermost. In rev-vdW-DF2 it had the lowest surface energy of 18 endings of 9 low-index faces that aren't polar, each in its smallest cell, at chemical potentials midway between those of the film's equilibria with its two neighbouring solids. In rev-vdW-DF2's tests of this slab with Cl, CO and an adatom, a finer k-mesh than the energies' moved an energy of adsorption by up to 0.02 eV (2.5%), a wider cell (where the site was the same) by 0.009 eV (1.1%), and more held layers by 0.01 eV (1.2%), where the percentages are of those energies' mean size.", "method": "Plane-wave PAW DFT in our DFT code. rev-vdW-DF2 made the structures and vibrations, from starts that learned potentials proposed, and r²SCAN+rVV10, optB88-vdW and RPBE are single points on those structures. optB88-vdW is close kin to rev-vdW-DF2, so their agreement shows little. RPBE has no dispersion, so it binds large fragments too weakly, to the slab and to each other. A star marks what is adsorbed. Energies are electronic, with no zero-point energy unless they say so. PET-MAD ran with D3 dispersion. The slab is Ni36Si72, with its lowest 54 atoms held, in a cell of 1.15 nm² by 30 Å, with a dipole correction. Its k-mesh is 2×2 shifted for structures and 3×3 shifted for energies, which are extrapolated from a Gaussian smearing of 0.2 eV. Each energy had a search for lower electronic states. rev-vdW-DF2's also tested for a magnet, and the other methods have spin only where it found one. In a bond or a structure the slab's atoms are marked (s) and the layer's (l), and z is from the slab's highest atom under the layer alone. Atoms count as bonded within 1.22 times the sum of their covalent radii plus 0.1 Å, and hollows of different stacking aren't told apart. Wavenumbers are with the slab held still, so by the reduced mass the stretch of a bond to one of its atoms is too low, by up to about half where that atom is much the lighter. The layer is held still too, so the stretch of a heavy atom's bond to one of its light atoms can be several times too low. The layer's copies are spectators, and whatever the equation names is added to them. Every structure has that same count, which stay whole on the slab but are arranged anew, and its energy is taken against the layer alone, as its own search arranged it, which needn't be the lowest way. What is added can squeeze the spectators into the rest of a small cell, which can cost more than on a wide face at this coverage. Only a metal atom that is added, bare or in a complex, may bond to spectators, and not if one of its ligands is their like. Any other bond to one counts as another species, and so as another step. Whether such a layer would form, or last at a process's temperature, isn't tested here.", "the_layer_alone_in_rev-vdW-DF2": {"copies_by_their_bonds": {"Cl to 1 Si": 9, "Cl to 1 Ni and 1 Si": 1}, "it_rebuilds_the_face": "It moves atoms of the slab by up to about 1.0 Å."}, "known_errors": ["Against 9 binding energies of H, O and small molecules on Ru, Rh and Ir, derived from measurements, the mean absolute error was 0.33 eV (29% of the mean size) in rev-vdW-DF2, 0.49 (43%) in r²SCAN+rVV10, 0.33 (29%) in optB88-vdW and 0.29 (25%) in RPBE. In rev-vdW-DF2, all of them were too strong. RPBE's error is mostly that of NH₃ and two alkanes, which it binds too weakly or not at all. In rev-vdW-DF2, 7 differences between them of over 0.2 eV (0.61 on average) were 25% off, and 100% had the right sign. So rev-vdW-DF2 missed our pass mark (0.2 eV and 25%, with differences under 50% off and 85% right in sign). Trends between faces are barely tested. No measured case had a halogen, a precursor or a large ligand, or was on Mo or a compound.", "That check is of clean faces. Among spectators only two values were checked, water's binding among O on Ru and CO's barrier to burning among O on Rh (with 0.44 of a layer, against the measured 0.5), and the mean absolute error was 0.18 eV (20% of the mean size) in rev-vdW-DF2, 0.33 (37%) in r²SCAN+rVV10, 0.18 (21%) in optB88-vdW and 0.27 (30%) in RPBE. These are too few for a pass.", "A lower arrangement may exist. A fragment that is no step's reactant has seldom had such a start.", "Of 161 random states and tops on covered faces, a search twice as long from another seed found one lower by over 0.1 eV for 29 (18%), by 1.12 eV at most, and only a higher one for 25. It found one for 1 of the 2 that had none.", "In 14 random cases with no spin in the narrower cells, VASP's r²SCAN+rVV10 gave the saddles' heights over their two ends within 0.008 eV of this program's on average (1.0% of their mean size), and 0.04 eV at worst."], "search": "The learned potential PET-MAD relaxed 121 starts, and then 64 changes to the lowest. Some were set aside, as a spectator rose out of contact with the slab (31 starts); it bonded to a spectator (3 starts); it broke up (1 start); one of the slab's atoms left its site (1 start). Another learned potential relaxed the lowest again. DFT relaxed 3 of the proposed structures.", "reaction": "SiH4(g) + HI(g) → SiH2I* + 1.5 H2(g)", "its_energy_eV": {"covered": {"rev-vdW-DF2": -0.16, "r²SCAN+rVV10": -0.08, "optB88-vdW": -0.25, "RPBE": 1.01, "range": "1.26 eV, 336% of their mean size (0.17 eV without RPBE)", "signs": "differ, but only by RPBE's"}, "clean": {"rev-vdW-DF2": -1.57, "r²SCAN+rVV10": -1.69, "optB88-vdW": -1.63, "RPBE": -0.93}}, "rise_from_the_clean_face_eV": {"rev-vdW-DF2": 1.41, "r²SCAN+rVV10": 1.61, "optB88-vdW": 1.37, "RPBE": 1.94, "range": "0.57 eV, 36% of their mean size (0.24 eV without RPBE)", "signs": "agree"}, "in_rev-vdW-DF2": {"bonded": "Si to 1 Si", "bonded_on_the_clean_face": "Si to 1 Si", "bonds_to_the_slab_Å": {"Si1–Si(s)": [2.45]}, "own_bonds_Å": {"Si1–H2": 1.49, "Si1–H3": 1.48, "Si1–I4": 2.48}, "bader_charge_e": 0.13, "bader_charges_e": {"Si1": 1.84, "H2": -0.61, "H3": -0.62, "I4": -0.48}, "work_function_eV": {"the_layer_alone": 5.73, "with_it": 5.68}, "wavenumbers_cm-1": "33 44 68 157 239 347 441 681 733 857 2176 2210", "to_the_nearest_spectators_Å": ["H2–Cl(l) 2.82", "Si1–Cl(l) 3.15", "Si1–Cl(l) 3.17"], "structure_Å": "Si1 0.00 0.00 2.49; H2 -0.41 1.39 2.81; H3 -0.99 -1.00 2.94; I4 2.00 -0.37 3.91; Si(s) 0.52 0.07 0.10; Cl(l) -0.64 3.87 1.47; Cl(l) -2.90 0.63 1.42; Cl(l) 2.29 1.23 0.68"}, "doubts": ["Some of these results are doubtful; see the notes after them."], "notes_on_the_results": {"doubts": ["SiH2I*, with the layer, moves an atom of the slab by about 1.2 Å, so it doesn't simply lie on the face as that was cut.", "In rev-vdW-DF2 1 of 3 starts of SiH2I* didn't stay as they were. The lowest of those moved an atom of the surface by 1.8 Å, 0.06 eV below the given state, which may be short-lived."]}, "run_times": ["a search for a fragment's layers with the learned potential PET-MAD (126 atoms): 3,204 s on 16 vCPUs (AMD EPYC).", "anneals by molecular dynamics, and relaxations with a learned potential, and not DFT (118 atoms): 46 s on one shared H100.", "relaxations with a learned potential, and not DFT, 2 runs (118 to 122 atoms): 1 s each on one shared H100.", "rev-vdW-DF2 relaxation of a slab in our DFT code, 6 runs (118 to 122 atoms): 81 to 192 s each on 16 vCPUs (AMD EPYC, Intel Xeon).", "rev-vdW-DF2 single point on a slab in our DFT code, with a search for lower electronic states, 4 runs (118 to 122 atoms): 28 to 533 s each on 16 vCPUs (AMD EPYC).", "a search for a fragment's poses with the learned potential PET-MAD (112 atoms): 158 s on 16 vCPUs (AMD EPYC).", "a search for a fragment's poses among spectators with the learned potential PET-MAD (122 atoms): 710 s on 16 vCPUs (AMD EPYC).", "r²SCAN+rVV10 single point on a slab in our DFT code, with a search for lower electronic states, 2 runs (118 to 122 atoms): 179 to 213 s each on 16 vCPUs (AMD EPYC).", "optB88-vdW single point on a slab in our DFT code, with a search for lower electronic states, 2 runs (118 to 122 atoms): 94 to 100 s each on 16 vCPUs (AMD EPYC, Intel Xeon).", "RPBE single point on a slab in our DFT code, with a search for lower electronic states, 2 runs (118 to 122 atoms): 64 to 67 s each on 16 vCPUs (AMD EPYC, Intel Xeon).", "rev-vdW-DF2 force constants of an adsorbate by finite differences in our DFT code (122 atoms): 606 s on 16 vCPUs (Intel Xeon)."]}